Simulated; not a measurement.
{"formula": "Y2RhAu", "space_group": "P4/mmm", "property": "electric field gradients and quadrupole couplings", "method": {"name": "r²SCAN", "program": "dft", "known_error": "In our tests on 74 crystals, 83 quadrupole couplings of various elements lay typically 10% from the measured ones, and within 25% four times in five, though small ones can be far off."}, "notes": ["The gradients are for atoms at rest. Vzz is the tensor's principal value of largest size. A coupling is the size of eQVzz/h, for the isotope's tabulated quadrupole moment Q (Stone, IAEA, INDC(NDS)-0833, 2021). The gradients are calculated with harder PAW data than usual, which can change the gradients at elements other than Au by about a tenth.", "Spin–orbit coupling is left out, which can move the gradients at and beside Au. In our tests it moved some heavy elements' by next to nothing, and Bi's in Bi₂Se₃ by over half."], "caution": "Some of these results are doubtful; see the notes after them.", "structure": {"cell": {"a": 4.95, "c": 3.512}, "sites": [["Y", "2e", 0, 0.5, 0.5], ["Rh", "1a", 0, 0, 0], ["Au", "1c", 0.5, 0.5, 0]], "relaxed_in": "r²SCAN", "starting_structure": "a calculated one from the Alexandria database"}, "values": {"sites": {"Y": {"Vzz_1e21_V_per_m2": -1.07, "asymmetry": 0.81}, "Rh": {"Vzz_1e21_V_per_m2": -1.84, "asymmetry": 0.0}}}, "ground_state": {"method": "r²SCAN", "program": "dft", "energy_above_hull_meV_per_atom": 55, "magnetic_order": "none"}, "notes_on_the_results": {"notes": ["At Au, a coarser mesh of k-points changes the gradient by 20%.", "By Löwdin's projections, Au's d orbitals hold 9.58 electrons, and dxy + dx²−y² − (dxz + dyz)/2 − dz² is 0.00, with z along the axis of Vzz. These counts move charge from anions to cations, so they compare only between sites with like neighbours, and to about 0.03 electron. A positive imbalance makes Vzz more positive, but uneven p orbitals, which aren't counted, often outweigh it.", "At Y and Rh, a coarser mesh of k-points may change the gradient by up to a quarter, or by 0.04 × 10²¹ V/m² where it is small.", "Where the asymmetry is near 1, Vzz's sign and axis say little."]}, "run_times": {"this_property": ["r²SCAN single point with electric field gradients (4 atoms, 11,264 k-points, 800 eV cutoff): 45 s on 16 vCPUs (Intel Xeon).", "r²SCAN single point with electric field gradients (4 atoms, 4,608 k-points, 800 eV cutoff): 75 s on 4 vCPUs (Intel Xeon).", "r²SCAN single point (4 atoms, 2,400 k-points): 15 s on 4 vCPUs (AMD EPYC).", "Together these used 18 vCPU-minutes."]}}